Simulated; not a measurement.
{"formula": "RbMn3(CO3)4", "space_group": "R32", "property": "relaxed structure and formation energy", "method": {"name": "r²SCAN+U (U = 1.7 eV on Mn)", "program": "dft", "known_error": "On oxides and halides with a U in our tests, it missed measured formation enthalpies by 0.03 eV per atom and volumes by 1% on average. Its competing phases and elements may have used any of our builds. Put on one zero, their energies agreed within 0.13 meV per atom in nine of ten, but about one magnetic run in fifty ended in another state."}, "notes": ["A learned potential took the relaxation's first steps, and DFT finished it. No distortion of lower symmetry was looked for, except any that an order of spins or orbitals brings, so the crystal may be unstable against one.", "The hull is built from a list of measured and predicted phases of these elements, in the same method. Most of those were relaxed by a learned potential and then loosely by DFT, which in a few left the potential's cell as it was.", "The energies of the metals with a U, and of O₂, F₂ and Cl₂, each have a shift that is fitted to measured formation enthalpies.", "The states at the Fermi level are averaged over about 0.1 eV.", "A label such as C1 counts that element's sites, in the structure's order.", "The formation energy is relative to bcc Rb, Mn's fitted energy, graphite and O₂'s fitted energy.", "Our list of phases has no other structure of this formula, so none was compared.", "r²SCAN+U can choose the wrong magnetic order, or give one to a crystal that really has none."], "caution": "Some of these results are doubtful; see the notes after them.", "values": {"formation_energy_eV_per_atom": -1.795, "energy_above_hull_meV_per_atom": 37, "band_gap_eV": 0.0, "states_at_fermi_level_per_eV_per_atom": 0.23, "unenhanced_sommerfeld_coefficient_mJ_per_K2_per_mol_of_atoms": 0.54, "density_g_per_cm3": 3.54, "volume_Å3_per_atom": 11.51, "magnetic_order": "ferromagnetic", "kind_of_order_is_decided_in_this_method": false, "net_moment_μB_per_formula_unit": 14.0, "dimensions_of_bonding": 3, "is_polar": false, "nearest_neighbours_Å": {"C–O": 1.27, "Mn–O": 2.05, "Rb–O": 2.72}, "neighbours": {"Rb": "6 O at 2.72 Å and 6 C at 3.16 Å [6 more O at 3.27 Å]", "Mn": "6 O (2 at 2.05, 2 at 2.19 and 2 at 2.21 Å) [MnO₆ octahedron, angles 73 to 100°]", "C1": "3 O at 1.29 Å", "C2": "3 O (2 at 1.27 and 1 at 1.32 Å) and 2 Rb at 3.16 Å", "O1 and O2": "1 C at 1.29 to 1.32 Å and 2 Mn at 2.19 to 2.21 Å", "O3": "1 C at 1.27 Å, 1 Mn at 2.05 Å (C–O–Mn 144°) and 1 Rb at 2.72 Å"}, "shortest_distances_of_other_pairs_Å": {"Mn–Mn": 3.53}, "lowest_mixture_of_other_formulas": [{"formula": "MnCO3", "space_group": "R-3c", "share_of_atoms": 0.5, "formation_energy_eV_per_atom": -1.855, "structure_is_from": "the Materials Project"}, {"formula": "RbMn(CO3)2", "space_group": "P-1", "share_of_atoms": 0.5, "formation_energy_eV_per_atom": -1.809, "structure_is_by_analogy": true}], "energy_above_that_mixture_meV_per_atom": 37}, "structure": {"cell": {"a": 9.685, "c": 8.501}, "sites": [["Rb", "3a", 0, 0, 0], ["Mn", "9d", 0.5408, 0, 0], ["C", "3b", 0, 0, 0.5], ["C", "9e", 0.4605, 0, 0.5], ["O", "9e", 0.5964, 0, 0.5], ["O", "9e", 0.8671, 0, 0.5], ["O", "18f", 0.0045, 0.2092, 0.7841]], "relaxed_in": "r²SCAN+U (U = 1.7 eV on Mn)", "before_relaxation": {"source": "a calculated one from the Alexandria database", "space_group": "R32", "cell": {"a": 9.828, "c": 8.686}, "sites": [["Rb", "3a", 0, 0, 0], ["Mn", "9d", 0.5398, 0, 0], ["C", "3b", 0, 0, 0.5], ["C", "9e", 0.4615, 0, 0.5], ["O", "9e", 0.5965, 0, 0.5], ["O", "9e", 0.8678, 0, 0.5], ["O", "18f", 0.0059, 0.2096, 0.785]]}}, "notes_on_the_results": {"notes": ["Through its 6 O, Mn shares edges with 2 Mn, and corners with 6 C. Through its 3 O, C1 shares corners with 6 Mn. Through its 3 O, C2 shares corners with 4 Mn. That count leaves out Rb.", "The magnetic order is undecided, since the lowest states are too close to rank with confidence.", "Occupations of the d shells' natural orbitals, out of 1 for each spin, with U = 1.7 eV on Mn: Mn, majority 1.00 × 3, 0.97, 0.87 and minority 0.10, 0.09, 0.03 × 2, 0.02.", "The electrons with a U may settle in several states, and this is the lowest that a search found in this cell.", "Its Fermi level lies about 0.4 eV below a gap of about 3.2 eV, with 1 hole between them for every 20 atoms. A functional without exact exchange, or a high symmetry, can spread out a carrier that the real crystal traps.", "The crystal comes out as a metal with its U, which suits insulators: a U favours moments, and an order of charges or orbitals that would open a gap can be missed."]}, "run_times": {"relaxation_and_ground_state": ["The learned potential PET-OMat, first guess at the structure, which DFT may not use (20 atoms): 12 s on 4 vCPUs (Intel Xeon).", "r²SCAN+U single point, 4 runs (20 atoms, spin-polarised): from 27 s (3×3×3 k-mesh, light settings) to 46 s (54 k-points) on 4 vCPUs (Intel Xeon), summing to 2.2 min.", "r²SCAN+U single point, 15 runs (spin-polarised): from 17 s (40 atoms, 24 k-points) to 4.0 min (40 atoms, 256 k-points) on 16 vCPUs, summing to 15 min.", "r²SCAN+U search for the lowest filling of the orbitals, 2 runs (20 atoms, 3×3×3 k-mesh, spin-polarised, light settings): 40 to 43 s each on 4 vCPUs (Intel Xeon).", "r²SCAN+U search for the lowest filling of the orbitals (40 atoms, 9 k-points, spin-polarised, light settings): 1.9 min on 16 vCPUs (Intel Xeon).", "r²SCAN+U relaxation, 6 runs (spin-polarised): from 51 s (20 atoms, 160 k-points, 8 steps) to 13 min (40 atoms, 100 k-points, 9 steps) on 16 vCPUs (Intel Xeon), summing to 39 min.", "r²SCAN+U single point with band energies, 2 runs (20 atoms, 8×8×8 k-mesh, spin-polarised): 36 s (bands at 10 k-points) and 74 s (bands at 131 k-points) on 16 vCPUs (Intel Xeon).", "Together these used 16 vCPU-hours."]}}